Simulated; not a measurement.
{"title": "HF breaking the Si–Si back bond of (*Si)₃SiF, on Si(111), with one H on each top Si atom", "sort": "cleavage of a back bond", "process": "chemical etching, by neutral molecules or atoms in a vacuum, with no ions, light or solvent", "equation": "(*Si)₃SiF + HF(g) → (*Si)₂SiF₂ + *SiH", "notation": "A star marks an atom that is bound to the rest of the solid, a dot a dangling bond, and (g) one molecule or atom in the gas.", "surface": "Si(111), with one H on each top Si atom. On the reacting Si atom, F took the place of H.", "molecules": ["HF, hydrogen fluoride"], "series": [{"series": "A molecule breaks one of a surface atom's bonds (the proton's relay: none; the surface: Si(111), with one H on each top Si atom; the site: 1; the bond: to *Si (a back bond); the atom's end groups: F; the atom's bonds to the solid: 3)", "what_changes": "the etchant", "here": "HF"}, {"series": "A molecule breaks one of a surface atom's bonds (the etchant: HF; the surface: Si(111), with one H on each top Si atom; the site: 1; the bond: to *Si (a back bond); the atom's end groups: F; the atom's bonds to the solid: 3)", "what_changes": "the proton's relay", "here": "none"}, {"series": "A molecule breaks one of a surface atom's bonds (the etchant: HF; the proton's relay: none; the surface: Si(111), with one H on each top Si atom; the site: 1; the bond: to *Si (a back bond); the atom's bonds to the solid: 3)", "what_changes": "the atom's end groups", "here": "F"}, {"series": "A molecule breaks one of a surface atom's bonds (the etchant: HF; the proton's relay: none; the atom's end groups: F; the atom's bonds to the solid: 3; the kind of bond: one to the solid)", "what_changes": "the surface and its site, and where an atom has unlike bonds the one that breaks", "here": "Si(111), with one H on each top Si atom; site 1; (*Si)₃SiF; bond to *Si (a back bond)"}, {"series": "A molecule breaks one of a surface atom's bonds (the etchant: HF; the proton's relay: none; the surface: Si(111), with one H on each top Si atom; the site: 1; the atom's end groups at first: F; the kind of bond: one to the solid; the earlier steps' gas: HF)", "what_changes": "the number of earlier steps on that atom", "here": "0, (*Si)₃SiF, bond to *Si (a back bond)"}, {"series": "A molecule breaks one of a surface atom's bonds (the etchant: HX; the proton's relay: none; the surface: Si(111), with one H on each top Si atom; the site: 1; the bond: to *Si (a back bond); the atom's end groups: X; the atom's bonds to the solid: 3)", "what_changes": "the halogen X", "here": "F"}], "method": {"slab": "The slab was cut from the bulk crystal, with 3 bilayers and an H-capped back. The lowest bilayer and its H are held. For this record DFT relaxed all but the 27 held atoms of the slab's 72 (Si₅₄H₁₇F), in a periodic cell of 11.53 by 11.53 Å at 120° (1.15 nm²) that is 25 Å high.", "dft": "Plane-wave PAW DFT, with a cutoff of 570 eV (around which the plane waves fade out), a 2×2 mesh of k-points shifted from Γ by 0.5 and 0.5 of a step, Gaussian smearing of 0.01 eV and a dipole correction. Each gas is one molecule in a box, at the same cutoff. Structures were converged on r²SCAN+rVV10's own forces, to 0.03 eV/Å unless a doubt says otherwise, by our optimiser, in which a learned potential only chooses the next point. Each energy is then a single point with a search for lower electronic states, magnetic ones included. The values in HSE06-D3(BJ), rev-vdW-DF2, RPBE and ωB97M-V are such single points on r²SCAN+rVV10's structures, and not those methods' own minima or saddles. RPBE has no dispersion term, so can put a state that dispersion binds, as it does a large adsorbed molecule, far too high.", "search": "Paths were searched with the potential PET-MAD (PET-MAD-S 1.6, learned from r²SCAN without spin), with D3(BJ) added. From 3 choices of reacting atoms it relaxed 106 poses with the bonds half made, tried to climb from 12 of them to saddles, and drove the bonds from 10 other starts, and found 19 paths, repeats included. 5 of the lowest paths were then tried in DFT. The record gives one that runs downhill from the gas if there is one, and otherwise the lowest, preferring those without side reactions. Each saddle has a negative curvature in DFT, and was followed down on both sides. A lower path, or another reaction altogether, may exist. Any barrier between the gas and the path's start wasn't searched for in DFT. Beside those counts, a second search from 27 new starts, with another learned potential, offered DFT one further path. The lowest product was also sought by a second search, from new starts.", "clusters": "A value “on a cluster” is the slab's in ωB97M-V, plus the named method's less ωB97M-V's on H16F2Si7, which is cut from each structure around the reacting atoms, with H on its 13 cut bonds. A gas is its own cluster. Those runs are the DFT code's, all-electron and scalar-relativistic, with the functionals in x2c-TZVPPall with added diffuse functions, and with no counterpoise correction. CCSD(T) is on restricted Hartree–Fock orbitals, with a frozen core and frozen natural orbitals, in x2c-TZVPPall, and MP2 adds the step to x2c-QZVPPall with diffuse functions, without extrapolating. Whatever the cluster leaves out, such as most of a molecule's binding by dispersion, stays the hybrid's. As a test of the cut, the change from r²SCAN+rVV10 to ωB97M-V in the barrier differs by 0.01 eV between cluster and slab, or 0% of that value.", "zero_point_terms": "They are harmonic, from the vibrations of 12 atoms at and around the reacting bonds, with all the others held.", "warnings": "The optimiser's points go through the program's interface for dynamics, which can warn of a trajectory's energy whenever the search jumps to an unrelated structure. A real change of electronic state at a given structure shows against its single point, and is then listed as a doubt."}, "known_errors": ["Where 17 saddles from the same search were set against experiments, mostly for small molecules on silicon and metals, r²SCAN+rVV10's energy from the gas was off by 0.38 eV on average (70% of their mean size), and too low in 16. Against seven measured activation energies of eliminations from silanes, halodisilanes and germanes in the gas, r²SCAN+rVV10 with zero-point terms was off by 0.18 eV on average (8%), and missed our mark on the changes between like reactions (0.28 eV off, or about 100% of their mean size). On those molecules ωB97M-V (7%) and CCSD(T) (5%) met our marks. The highest step of one atom's removal didn't predict the measured activation energies of eight whole etches of Si and SiO₂, and missed our mark. Three of those, all by halogens or their atoms, had a stage for which no path to a stable product was found, and the other five were off by 0.8 eV on average (about 80%).", "In a random 44 steps with a whole barrier, a harder search from another seed moved that by a mean 0.04 eV (3%), and lowered no highest saddle by over 0.05 eV, but in two it found only a barrier 0.3 or 0.5 eV (5 or 48%) higher. Of eight with a partial or stray path, it lowered one by 1.05 eV (75% of those barriers' mean). Of 11 with no barrier, it gave a saddle in one. ", "Energies are electronic ones, extrapolated to no smearing, with no zero-point, thermal or entropy terms and no spin–orbit coupling. They hold for this slab and coverage, and the slab's size wasn't varied for this case."], "reacting_bonds": {"mechanism_searched": "The reacting Si atom gains F, and the Si atom from which it parts gains H.", "site_and_mechanism": "directly", "bonds_to_form": ["Si46–F73", "Si37–H74"], "bonds_to_break": ["F73–H74", "Si46–Si37"]}, "outcome": "One saddle was found on the path.", "values": [{"quantity": "barrier", "definition": "The energy of the saddle less that of the adsorbed complex. The path itself starts 0.16 eV above the latter, and no barrier between those two was calculated.", "eV": {"r²SCAN+rVV10": 1.75, "CCSD(T) on a cluster": 2.16, "HSE06-D3(BJ)": 1.99, "rev-vdW-DF2": 1.75, "RPBE": 1.98, "ωB97M-V": 2.0}, "agreement": "The slab's 4 methods with dispersion span 0.25 eV, or 14% of r²SCAN+rVV10's value.", "zero_point_term_to_add_eV": {"r²SCAN+rVV10": -0.14}}, {"quantity": "saddle's energy from the gas", "definition": "The energy of the saddle less that of the reactants apart. It's negative where the saddle lies below the gas's level.", "eV": {"r²SCAN+rVV10": 1.46, "CCSD(T) on a cluster": 1.9, "HSE06-D3(BJ)": 1.71, "rev-vdW-DF2": 1.48, "RPBE": 1.89, "ωB97M-V": 1.73}, "agreement": "The slab's 4 methods with dispersion agree on the sign, and span 0.27 eV, or 18% of r²SCAN+rVV10's value. RPBE, without dispersion, has the same sign as r²SCAN+rVV10.", "zero_point_term_to_add_eV": {"r²SCAN+rVV10": -0.08}}, {"quantity": "reverse barrier", "definition": "The energy of the saddle less that of the path's end.", "eV": {"r²SCAN+rVV10": 2.11, "CCSD(T) on a cluster": 2.45, "HSE06-D3(BJ)": 2.13, "rev-vdW-DF2": 1.99, "RPBE": 1.93, "ωB97M-V": 2.39}, "agreement": "The slab's 4 methods with dispersion span 0.40 eV, or 19% of r²SCAN+rVV10's value.", "zero_point_term_to_add_eV": {"r²SCAN+rVV10": -0.11}}, {"quantity": "adsorption energy", "definition": "The energy of the adsorbed complex less that of the reactants apart. It's negative where the gas binds, before it reacts. Only places near the reacting sites were searched.", "eV": {"r²SCAN+rVV10": -0.29, "CCSD(T) on a cluster": -0.26, "HSE06-D3(BJ)": -0.27, "rev-vdW-DF2": -0.27, "RPBE": -0.09, "ωB97M-V": -0.27}, "agreement": "The slab's 4 methods with dispersion agree on the sign, and span 0.02 eV, or 7% of r²SCAN+rVV10's value. RPBE, without dispersion, has the same sign as r²SCAN+rVV10.", "zero_point_term_to_add_eV": {"r²SCAN+rVV10": 0.07}}, {"quantity": "reaction energy", "definition": "The energy of the path's end less that of the reactants apart. It's negative where the step releases energy. The product is the minimum in which this path ends, and may not be the lowest.", "eV": {"r²SCAN+rVV10": -0.65, "CCSD(T) on a cluster": -0.55, "HSE06-D3(BJ)": -0.42, "rev-vdW-DF2": -0.51, "RPBE": -0.04, "ωB97M-V": -0.66}, "agreement": "The slab's 4 methods with dispersion agree on the sign, and span 0.24 eV, or 37% of r²SCAN+rVV10's value. RPBE, without dispersion, has the same sign as r²SCAN+rVV10.", "zero_point_term_to_add_eV": {"r²SCAN+rVV10": 0.03}}], "rate_constants": {"about": "log₁₀ of rates in s⁻¹ over one saddle at one site, by harmonic transition-state theory. Each takes its method's energies, and r²SCAN+rVV10's quantum vibrations of the atoms that the zero-point terms cover, with those under 50 cm⁻¹ raised to that. The spread is that of the methods with dispersion. It isn't the whole error, since tunnelling, other paths, anharmonic motion and the other atoms' entropy are left out. None is given where a barrier is too low for the theory, or from a molecule that the method binds by under 3kT. They haven't been checked against measurements, and aren't rates of growth or etching.", "tables": [{"of": "From the gas over the saddle. It's for a free site and an ideal gas at 1 Torr, and holds while adsorbed molecules mostly desorb again. None is given where they would mostly fill the site.", "rates": [{"celsius": 25, "log10_per_second": {"r²SCAN+rVV10": -20.3, "CCSD(T) on a cluster": -27.7, "HSE06-D3(BJ)": -24.5, "rev-vdW-DF2": -20.6, "RPBE": -27.5, "ωB97M-V": -24.8}, "spread_in_decades": 7.4}, {"celsius": 250, "log10_per_second": {"r²SCAN+rVV10": -10.3, "CCSD(T) on a cluster": -14.5, "HSE06-D3(BJ)": -12.7, "rev-vdW-DF2": -10.5, "RPBE": -14.4, "ωB97M-V": -12.9}, "spread_in_decades": 4.2}, {"celsius": 600, "log10_per_second": {"r²SCAN+rVV10": -4.9, "CCSD(T) on a cluster": -7.4, "HSE06-D3(BJ)": -6.3, "rev-vdW-DF2": -5.0, "RPBE": -7.4, "ωB97M-V": -6.4}, "spread_in_decades": 2.5}]}, {"of": "From the adsorbed complex over the saddle. The molecule can desorb instead, so this doesn't rank gases by how readily they react.", "rates": [{"celsius": 25, "log10_per_second": {"r²SCAN+rVV10": -15.4, "CCSD(T) on a cluster": -22.2, "HSE06-D3(BJ)": -19.3, "rev-vdW-DF2": -15.4, "RPBE": null, "ωB97M-V": -19.6}, "spread_in_decades": 6.8}, {"celsius": 250, "log10_per_second": {"r²SCAN+rVV10": -3.7, "CCSD(T) on a cluster": -7.6, "HSE06-D3(BJ)": -6.0, "rev-vdW-DF2": -3.7, "RPBE": null, "ωB97M-V": -6.1}, "spread_in_decades": 3.9}]}, {"of": "Backwards from the path's end over the saddle.", "rates": [{"celsius": 25, "log10_per_second": {"r²SCAN+rVV10": -21.0, "CCSD(T) on a cluster": -26.7, "HSE06-D3(BJ)": -21.4, "rev-vdW-DF2": -19.0, "RPBE": -18.0, "ωB97M-V": -25.7}, "spread_in_decades": 7.7}, {"celsius": 250, "log10_per_second": {"r²SCAN+rVV10": -6.2, "CCSD(T) on a cluster": -9.5, "HSE06-D3(BJ)": -6.4, "rev-vdW-DF2": -5.1, "RPBE": -4.5, "ωB97M-V": -8.9}, "spread_in_decades": 4.4}, {"celsius": 600, "log10_per_second": {"r²SCAN+rVV10": 1.7, "CCSD(T) on a cluster": -0.2, "HSE06-D3(BJ)": 1.6, "rev-vdW-DF2": 2.4, "RPBE": 2.7, "ωB97M-V": 0.1}, "spread_in_decades": 2.6}]}]}, "notes": ["A separate search over sites and conformers found no product of this equation alone that lies more than 0.05 eV below this path's."], "states": {"about": "All of these are r²SCAN+rVV10's, unless a key names another method. An atom's number is its place in the cell, and a bonded neighbour is any atom within about 1.3 times the sum of the covalent radii, which at a saddle can be a mere contact. Energies count from the surface before the step, with any arriving gas far away. An imaginary wavenumber is from DFT's curvature along a direction that the optimiser's model gave, so its size is a lower limit. Stiff vibrations are the harmonic ones above 1300 cm⁻¹, of the atoms around the reacting bonds alone. Bader's charges are left out where their basins were doubtful, and on a slab with covalent bonds between like atoms, where their signs can mislead. Löwdin's are on another scale, and are too positive by the electrons that their orbitals miss, as their mean shows. A slab's gap and edges are those of the whole thin slab at its k-points, surface states and underside included, so they aren't the material's own. Those points omit Γ, so they can overstate even the slab's gap, and serve only to compare states. Where a molecule has no bound empty level, its LUMO is a state of its box. The dipole is the whole cell's, and is positive where its positive end is on top.", "in_order": [{"state": "the surface before the step", "is": "a minimum", "lengths_Å": {"Si46–Si37": 2.35}, "stiff_vibrations_per_cm": [2150, 2153], "bonded_neighbours_Å": {"Si37": "Si46 2.35, Si50 2.35, Si49 2.35, Si31 2.35", "Si46": "F72 1.62, Si37 2.35, Si45 2.35, Si43 2.35"}, "loewdin_charges_e": {"Si37": -0.02, "Si46": 0.7, "mean of all atoms": 0.04}, "gap_eV": {"r²SCAN+rVV10": 1.41, "HSE06-D3(BJ)": 1.84}, "band_edges_from_the_vacuum_eV": {"r²SCAN+rVV10": {"highest_filled": -5.24, "lowest_empty": -3.83}, "HSE06-D3(BJ)": {"highest_filled": -5.48, "lowest_empty": -3.65}}, "dipole_e_Å": -0.13}, {"state": "the arriving gas", "is": "a molecule of HF", "lengths_Å": {"F73–H74": 0.92}, "stiff_vibrations_per_cm": [4095], "bonded_neighbours_Å": {"F73": "H74 0.92", "H74": "F73 0.92"}, "loewdin_charges_e": {"F73": -0.46, "H74": 0.53, "mean of all atoms": 0.04}, "homo_lumo_gap_eV": {"r²SCAN+rVV10": 9.73, "HSE06-D3(BJ)": 10.74}}, {"state": "the adsorbed complex", "is": "a minimum off the path, the lowest that was found with the gas whole, which may lie at another site", "energy_eV": -0.29, "lengths_Å": {"F73–H74": 0.93, "H74–F72": 1.72, "F73–F72": 2.63}, "stiff_vibrations_per_cm": [2154, 2178, 3840], "bonded_neighbours_Å": {"F72": "Si46 1.65", "F73": "H74 0.93", "H74": "F73 0.93"}, "loewdin_charges_e": {"F72": -0.47, "F73": -0.48, "H74": 0.49, "mean of all atoms": 0.04}, "gap_eV": {"r²SCAN+rVV10": 1.41, "HSE06-D3(BJ)": 1.83}, "dipole_e_Å": -0.3}, {"state": "the path's start", "is": "a minimum", "energy_eV": -0.13, "lengths_Å": {"Si46–F73": 5.32, "Si37–H74": 4.49, "F73–H74": 0.93, "Si46–Si37": 2.35}}, {"state": "the saddle", "is": "a saddle", "energy_eV": 1.46, "lengths_Å": {"Si46–F73": 1.88, "Si37–H74": 1.79, "F73–H74": 1.14, "Si46–Si37": 2.75}, "angles_deg": {"H74–F73–Si46": 77, "Si37–Si46–F73": 74, "F73–H74–Si37": 159, "Si46–Si37–H74": 46}, "imaginary_wavenumber_per_cm": 826, "stiff_vibrations_per_cm": [1354, 2145, 2148], "bonded_neighbours_Å": {"Si37": "H74 1.79, Si50 2.34, Si31 2.35, Si49 2.37, Si46 2.75", "Si46": "F72 1.64, F73 1.88, Si45 2.33, Si43 2.37, Si37 2.75", "F73": "H74 1.14, Si46 1.88", "H74": "F73 1.14, Si37 1.79"}, "loewdin_charges_e": {"Si37": -0.12, "Si46": 0.94, "F73": -0.39, "H74": 0.31, "mean of all atoms": 0.04}, "gap_eV": {"r²SCAN+rVV10": 1.4, "HSE06-D3(BJ)": 1.82}, "dipole_e_Å": -0.18}, {"state": "the path's end", "is": "a minimum", "energy_eV": -0.65, "lengths_Å": {"Si46–F73": 1.61, "Si37–H74": 1.5, "F73–H74": 2.32, "Si46–Si37": 3.3}, "stiff_vibrations_per_cm": [2076, 2164, 2167], "bonded_neighbours_Å": {"Si37": "H74 1.50, Si31 2.31, Si50 2.33, Si49 2.33", "Si46": "F73 1.61, F72 1.62, Si45 2.36, Si43 2.36", "F73": "Si46 1.61", "H74": "Si37 1.50"}, "loewdin_charges_e": {"Si37": 0.19, "Si46": 1.19, "F73": -0.48, "H74": -0.11, "mean of all atoms": 0.04}, "gap_eV": {"r²SCAN+rVV10": 1.48, "HSE06-D3(BJ)": 1.9}, "dipole_e_Å": -0.2}]}, "structures": {"about": "Positions in Å of the reacting groups and the atoms that hold them, with the vacuum along +z. The minima and saddles are r²SCAN+rVV10's. The slab is periodic in its plane, so two bonded atoms may be printed a cell apart.", "the path's start": "Si31 5.76 5.55 11.41; Si37 5.76 5.56 13.76; Si43 1.92 5.55 13.77; Si45 3.85 2.21 13.76; Si46 3.84 4.43 14.51; Si49 7.69 4.44 14.50; Si50 5.77 7.77 14.53; F72 3.86 4.43 16.12; F73 7.71 2.37 17.52; H74 7.67 3.17 17.04", "the saddle": "Si31 5.74 5.52 11.41; Si37 5.72 5.55 13.77; Si43 1.93 5.58 13.78; Si45 3.84 2.16 13.77; Si46 3.56 4.22 14.83; Si49 7.72 4.49 14.48; Si50 5.76 7.76 14.52; F72 2.57 3.88 16.09; F73 4.88 4.20 16.17; H74 5.44 4.63 15.27", "the path's end": "Si31 5.83 5.58 11.30; Si37 5.84 5.59 13.60; Si43 1.84 5.53 13.86; Si45 3.78 2.15 13.86; Si46 3.28 4.11 15.08; Si49 7.63 4.41 14.51; Si50 5.71 7.73 14.51; F72 2.31 3.56 16.25; F73 4.41 4.76 16.03; H74 4.54 4.83 13.71"}, "run_times": ["r²SCAN+rVV10 relaxation, with the learned potential PET-MAD choosing the steps, 6 runs (72 to 74 atoms): 26 to 64 s each on 16 vCPUs (AMD EPYC, Intel Xeon).", "r²SCAN+rVV10 single point, with a search for lower electronic states, 9 runs (72 to 74 atoms): 39 to 193 s each on 16 vCPUs (AMD EPYC, Intel Xeon).", "search for the step's paths with the learned potential PET-MAD and D3(BJ) (74 atoms): 1,065 s on 16 vCPUs (AMD EPYC).", "starts for a second search with the learned potential PET-MAD and D3(BJ) (74 atoms): 224 s on 8 vCPUs (AMD EPYC).", "searches for saddles and their ends with a learned potential, and not DFT (74 atoms): 31 s on one shared H100.", "single points on a second search's paths with the learned potential PET-MAD and D3(BJ) (74 atoms): 35 s on 4 vCPUs (AMD EPYC).", "r²SCAN+rVV10 relaxation of a molecule in the DFT code, with the learned potential PET-MAD choosing the steps (2 atoms): 11 s on 8 vCPUs (AMD EPYC).", "r²SCAN+rVV10 single point of a molecule in the DFT code, with a search for lower electronic states (2 atoms): 17 s on 8 vCPUs (AMD EPYC).", "r²SCAN+rVV10 search for saddles and their ends in the DFT code, with the learned potential PET-MAD choosing the steps (74 atoms): 830 s on 16 vCPUs (Intel Xeon).", "search for the lowest product with the learned potential PET-MAD and D3(BJ) (74 atoms): 104 s on 16 vCPUs (Intel Xeon).", "first guesses at the step's saddles with the learned potential PET-MAD and D3(BJ) (74 atoms): 120 s on 16 vCPUs (Intel Xeon).", "relaxations with a learned potential, and not DFT (74 atoms): 40 s on one shared H100.", "checks of the proposed structures with the learned potential PET-MAD and D3(BJ) (74 atoms): 18 s on 8 vCPUs (AMD EPYC).", "rev-vdW-DF2 single point of a molecule in the DFT code, with a search for lower electronic states (2 atoms): 9 s on 8 vCPUs (AMD EPYC).", "RPBE single point of a molecule in the DFT code, with a search for lower electronic states (2 atoms): 6 s on 8 vCPUs (AMD EPYC).", "HSE06-D3(BJ) single point of a molecule in the DFT code, with a search for lower electronic states (2 atoms): 12 s on 8 vCPUs (AMD EPYC).", "ωB97M-V single point of a molecule in the DFT code, with a search for lower electronic states (2 atoms): 30 s on 8 vCPUs (AMD EPYC).", "rev-vdW-DF2 single point, with a search for lower electronic states (72 atoms): 33 s on 16 vCPUs (AMD EPYC).", "RPBE single point, with a search for lower electronic states (72 atoms): 32 s on 16 vCPUs (AMD EPYC).", "HSE06-D3(BJ) single point, with a search for lower electronic states (72 atoms): 19 s on one H200.", "ωB97M-V single point, with a search for lower electronic states (72 atoms): 43 s on one H100.", "rev-vdW-DF2 single points on 3 structures in the DFT code, with a search for lower electronic states (74 atoms): 156 s on 16 vCPUs (Intel Xeon).", "RPBE single points on 3 structures in the DFT code, with a search for lower electronic states (74 atoms): 118 s on 16 vCPUs (AMD EPYC).", "HSE06-D3(BJ) single points on 3 structures in the DFT code, with a search for lower electronic states (74 atoms): 39 s on one H200.", "ωB97M-V single points on 3 structures in the DFT code, with a search for lower electronic states (74 atoms): 123 s on one H200.", "r²SCAN+rVV10 force constants by finite differences in the DFT code, 4 runs (72 to 74 atoms): 373 to 700 s each on 16 vCPUs (AMD EPYC).", "r²SCAN+rVV10 force constants by finite differences in the DFT code (2 atoms): 25 s on 8 vCPUs (AMD EPYC).", "single points of a molecule or a capped cluster in HSE06-D3(BJ), ωB97M-V, r²SCAN+rVV10, in a triple-zeta basis, in the DFT code, 5 runs (2 to 25 atoms): 3 to 40 s each on 8 vCPUs (AMD EPYC).", "CCSD(T) of a molecule or a capped cluster in a triple-zeta basis, with MP2 in a quadruple-zeta one, in the DFT code (23 atoms): 191 s on 16 vCPUs (AMD EPYC).", "CCSD(T) of a molecule or a capped cluster in a triple-zeta basis, with MP2 in a quadruple-zeta one, in the DFT code (2 atoms): 4 s on 8 vCPUs (AMD EPYC).", "CCSD(T) of a molecule or a capped cluster in a triple-zeta basis, with MP2 in a quadruple-zeta one, in the DFT code, 3 runs (25 atoms): 82 to 104 s each on 32 vCPUs (AMD EPYC)."]}